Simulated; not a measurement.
{"formula": "TaB2", "space_group": "P6/mmm", "property": "sound speeds, the Debye temperature, and rough estimates of the thermal conductivity", "method": {"name": "Christoffel's equation for sound, starting from the crystal as relaxed in r²SCAN", "program": "dft", "run_in": "r²SCAN", "by_quantity": ["Debye temperature, longitudinal speed of sound, transverse speed of sound: r²SCAN, from the elastic constants"], "in_general": "The elastic constants, from strained cells in the ground state's own method, give the speeds and the Debye temperature. Cahill's model gives the conductivity of a glass, and Slack's formula a rough one for the crystal, with no scattering calculated and the anharmonicity guessed from Poisson's ratio. In our test on 51 measured crystals, with r²SCAN's elastic constants, Slack's was typically off by a factor of 2.6, either way. The ground state's own program gives the stresses. Our own scripts fit the elastic constants to them, and apply the published formulas."}, "structure": {"cell": {"a": 3.09, "c": 3.306}, "sites": [["Ta", "1a", 0, 0, 0], ["B", "2d", "1/3", "2/3", 0.5]], "relaxed_in": "r²SCAN", "starting_structure": "a measured one from the Crystallography Open Database"}, "values": {"longitudinal_sound_speed_of_a_polycrystal_in_km/s": 6.93, "shear_sound_speed_of_a_polycrystal_in_km/s": 4.09, "Debye_mean_of_the_sound_speeds_in_km/s": 4.51, "highest_sound_speed_in_any_direction_in_km/s": 7.15, "lowest_sound_speed_in_any_direction_in_km/s": 3.56, "acoustic_impedance_of_a_polycrystal_in_MRayl": 85.3, "Debye_temperature_from_the_elastic_constants_in_K": 643, "least_lattice_thermal_conductivity_at_300_K_by_Cahill's_model_in_W/(m_K)": 1.49, "lattice_thermal_conductivity_at_300_K_by_Slack's_formula_in_W/(m_K)": null}, "notes_on_the_results": {"notes": ["Sound, from the elastic constants by the DFT code's r²SCAN: in a polycrystal 6.93 km/s lengthwise and 4.09 in shear, from a bulk modulus of 317 GPa, a shear modulus of 206 GPa and a density of 12.30 g/cm³. Its acoustic impedance is 85.3 MRayl.", "The three waves' speeds in km/s are 7.12, 4.40 and 4.23 along a; 6.08, 4.23 and 4.23 along c. Over all directions they range from 3.56 to 7.15.", "Debye temperature: 643 K, from a mean speed of 4.51 km/s, which is over the single crystal's directions and weights the slowest waves most.", "Cahill's model gives 1.49 W/(m K) at 300 K for the conductivity that its lattice would have as a glass, which is roughly the least that it could have.", "In r²SCAN it is a metal, whose electrons carry and scatter heat, so Slack's estimate is left out."]}, "run_times": {"this_calculation": ["r²SCAN relaxation in a fixed cell for the elastic constants, 4 runs (3 atoms, 12,672 k-points): from 2 s (1 step) to 67 s (3 steps) on 16 vCPUs (Intel Xeon), summing to 93 s."]}}